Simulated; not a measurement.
{"step": "Al(CH2CHCH2)(CH3)2* → Al(CH2CHCH2)(CH3)* + CH3*", "face": "Ni₂Al₃(10-11)", "about": "Part of a network of reactions for the thermal atomic layer deposition of Ni2Al3 on itself. The slab was cut from the crystal at rev-vdW-DF2's lattice (a = 4.023, c = 4.895 Å), and is 8.5 Å thick, with its lowest 56% of atoms held and Al outermost. In rev-vdW-DF2 it had the lowest surface energy of 27 endings of 9 low-index faces that aren't polar, each in its smallest cell, at chemical potentials midway between those of the film's equilibria with its two neighbouring solids. In rev-vdW-DF2's tests of this slab with Cl, CO and an adatom, a finer k-mesh than the energies' moved an energy of adsorption by up to 0.01 eV (0.9%), a wider cell (where the site was the same) by 0.01 eV (0.9%), and more held layers by 0.04 eV (2.9%), where the percentages are of those energies' mean size.", "method": "Plane-wave PAW DFT in our DFT code. rev-vdW-DF2 made the structures and vibrations, from starts that learned potentials proposed, and r²SCAN+rVV10, optB88-vdW and RPBE are single points on those structures. optB88-vdW is close kin to rev-vdW-DF2, so their agreement shows little, and RPBE has no dispersion, so it binds large fragments too weakly. A star marks what is adsorbed. Each fragment is alone in its cell on a clean face, where a film that grows is crowded and rough. Energies are electronic, with no zero-point energy unless they say so. The slab is Al60Ni30, with its lowest 50 atoms held, in a cell of 1.21 nm² by 27.5 Å, with a dipole correction. Its k-mesh is 2×2 shifted for structures and 3×3 for energies, which are extrapolated from a Gaussian smearing of 0.2 eV. Each energy had a search for lower electronic states. rev-vdW-DF2's also tested for a magnet, and the other methods have spin only where it found one. Wavenumbers are with the slab held still, so by the reduced mass the stretch of a bond to one of its atoms is too low, by up to about half where that atom is much the lighter. Reactants and products are each at their lowest found, and apart, from runs that aren't among those timed here. Free molecules and solids were relaxed in rev-vdW-DF2 too, in cells and meshes of their own, and each method has one cutoff for them and the slab. Atoms count as bonded within 1.22 times the sum of their covalent radii plus 0.1 Å, and hollows of different stacking aren't told apart.", "search": "The learned potential PET-MAD began 18 scans and 40 guesses with the bonds half made, and refined the lowest, which it also tried at 24 other places. Another learned potential climbed from 32 copies of the lowest tops. DFT tried 3 of the lowest paths, and a lower one may exist. Moves between sites and conformers are taken to be faster than the step. One calculator jumped between all these structures, which is the likely cause of any warning on its trajectory's energy.", "known_errors": ["Against 15 barriers of small molecules on Ru, Rh, Ir and NiAl, derived from measurements (three are those of functionals that match molecular beams, one of them RPBE), the mean absolute error was 0.41 eV (46% of the mean size) in rev-vdW-DF2, 0.50 (55%) in r²SCAN+rVV10, 0.35 (39%) in optB88-vdW and 0.16 (18%) in RPBE. On average rev-vdW-DF2 put the 7 from the gas 0.56 eV (77%) too low, the 5 splittings on the surface 0.29 eV (31%) too low and the 3 recombinations 0.28 eV (22%) too high. In rev-vdW-DF2, 29 differences between them of over 0.2 eV (0.87 on average) were 58% off, and 86% had the right sign. So rev-vdW-DF2 missed our pass mark (0.2 eV and 25%, with differences under 50% off and 85% right in sign). RPBE met it. Trends between faces are barely tested. No measured case had a halogen, a precursor or a large ligand, or was on Mo or a silicide.", "In all 26 whole reactions that were checked against tabulated enthalpies (of metal halides, carbonyls and RuO₄), all four methods put the way from the gaseous precursor to the film too far uphill, by a mean 1.6 to 1.9 eV a molecule (47% to 57% of the mean size). Their spread doesn't show this error, and how it's shared among the steps is unknown.", "A random 162 steps were searched again on PET-MAD alone, about three times as hard and from another seed. In rev-vdW-DF2 its top was over 0.1 eV lower (about 14% of a typical barrier) in 24, and that much higher in 11. Only 10 of the lower ones were converged saddles that lead to the products, and those were at most 0.5 eV lower.", "As a test of the program alone, VASP made r²SCAN+rVV10 single points on the same structures for 1099 steps of smaller fragments without spin. Its barriers differed from our DFT code's by a mean 0.004 eV (0.6% of their mean size), and by at most 0.03."], "outcome": "The top is a saddle that was converged on DFT's forces, with a negative curvature along its mode. DFT relaxations from its two sides gave the structures before and after it. Those could stop at 0.05 eV/Å, so either may be a shelf and no true minimum.", "top_above_the_reactants_eV": {"optB88-vdW": 0.38, "RPBE": 0.4}, "top_above_the_free_molecule_eV": {"r²SCAN+rVV10": -2.04, "optB88-vdW": -1.9, "RPBE": -0.69, "signs": "agree"}, "reaction_energy_eV": {"rev-vdW-DF2": -0.33, "r²SCAN+rVV10": -0.35, "optB88-vdW": -0.32, "RPBE": -0.43, "range": "0.11 eV, 31% of their mean size (0.03 eV without RPBE)", "signs": "agree"}, "rates": {"about": "By transition-state theory, at kT/h over the highest in free energy of the top and the two sides, with no tunnelling, diffusion or count of equivalent paths. Where two fragments meet, a constant is per site, and is to be multiplied by both coverages. The adsorbate's atoms vibrate harmonically on a rigid slab, with imaginary modes and those under 50 cm⁻¹ raised to that, which understates the entropy of what is loosely bound.", "°C": [200, 300, 400], "forward": {"rev-vdW-DF2_zero_point_change_to_the_top_eV": -0.02, "rev-vdW-DF2_prefactor_over_the_top_at_300_°C_per_s": "1.2e+12", "log10_rate_constant_per_s": {"rev-vdW-DF2": [8.6, 9.2, 9.7], "r²SCAN+rVV10": [8.6, 9.2, 9.7], "optB88-vdW": [8.2, 8.8, 9.3], "RPBE": [7.9, 8.7, 9.2], "range": [0.7, 0.5, 0.5], "range_without_RPBE": [0.4, 0.4, 0.4]}}, "backward": {"rev-vdW-DF2_zero_point_change_to_the_top_eV": 0.01, "rev-vdW-DF2_prefactor_over_the_top_at_300_°C_per_s": "6.0e+11", "log10_rate_constant_per_s": {"rev-vdW-DF2": [4.6, 5.8, 6.7], "r²SCAN+rVV10": [4.4, 5.7, 6.6], "optB88-vdW": [4.2, 5.5, 6.5], "RPBE": [2.8, 4.4, 5.5], "range": [1.8, 1.4, 1.2], "range_without_RPBE": [0.4, 0.3, 0.2]}}, "from_the_gas": {"about": "Of an ideal gas that is trapped at every collision, and then either leaves or takes this step, on 15 sites a nm².", "collisions_per_site_and_s_at_10_Pa": [8200.0, 7400.0, 6800.0], "log10_chance_per_collision": {"rev-vdW-DF2": [0.0, 0.0, 0.0], "r²SCAN+rVV10": [0.0, 0.0, 0.0], "optB88-vdW": [0.0, 0.0, 0.0], "RPBE": [-0.1, -0.8, -1.6], "range": [0.1, 0.8, 1.6], "range_without_RPBE": [0.0, 0.0, 0.0]}}}, "in_rev-vdW-DF2": {"apart": {"Al(CH2CHCH2)(CH3)2*": "Al to 4 Al; C to 1 Al (×3)", "Al(CH2CHCH2)(CH3)*": "Al to 4 Al; C to 1 Al (×3)", "CH3*": "C to 1 Al"}, "along_the_path": {"before": {"eV_against_the_top_on_the_structures_mesh": -0.11, "parting_Al1–C14_Å": 2.09, "bonded": "Al to 3 Al; C to 1 Al (×4)"}, "top": {"eV_against_the_top_on_the_structures_mesh": 0.0, "parting_Al1–C14_Å": 2.55, "bonded": "Al to 4 Al; C to 1 Al (×4)"}, "after": {"eV_against_the_top_on_the_structures_mesh": -0.06, "parting_Al1–C14_Å": 3.21, "bonded": "Al to 4 Al; C to 1 Al (×4)"}}, "at_the_top": {"bonds_to_the_slab_Å": {"Al1–Al(s)": [2.6, 2.67, 2.81, 3.0], "C2–Al(s)": [2.04], "C5–Al(s)": [2.29], "C7–Al(s)": [2.04], "C14–Al(s)": [2.09]}, "own_bonds_Å": {"Al1–C5": 2.26, "C2–C5": 1.55, "C5–C7": 1.55, "Al1–C10": 1.97}, "bader_charge_e": -2.24, "bader_charges_e": {"Al1": 1.42, "C2": -0.63, "C5": -0.79, "C7": -0.63, "C10": -0.7, "C14": -0.79}, "work_function_eV": {"clean": 3.87, "with_it": 3.87}, "largest_move_of_a_slab_atom_Å": 0.45, "wavenumbers_cm-1": "87i 75 96 115 124 137 150 174 202 229 245 261 326 392 399 429 463 525 584 612 614 634 642 658 812 960 989 1005 1074 1148 1163 1173 1178 1190 1354 1371 1387 1394 1397 1408 2769 2866 2880 2890 2915 2922 2939 2951 2999 3000 3008", "structure_Å": "Al1 0.00 0.00 2.01; C2 2.03 -2.56 2.02; H3 2.82 -2.97 2.69; H4 1.06 -2.97 2.37; C5 2.01 -1.02 2.13; H6 1.61 -0.79 3.15; C7 3.40 -0.35 2.06; H8 4.11 -0.94 2.68; H9 3.35 0.65 2.51; C10 -0.84 0.09 3.79; H11 -1.76 0.69 3.74; H12 -0.18 0.52 4.56; H13 -1.13 -0.93 4.11; C14 0.98 2.33 2.33; H15 1.46 1.63 3.03; H16 1.68 3.19 2.30; H17 0.06 2.70 2.81; Al(s) -1.78 1.22 -0.08; Al(s) 1.43 -0.67 -0.05; Al(s) 0.84 2.05 0.27; Al(s) -1.24 -1.45 0.13; Al(s) 2.20 -3.34 0.14; Al(s) 4.15 -0.07 0.18"}}, "notes": ["No barrier was sought between the gas and its adsorbed state."], "run_times": ["a search for a fragment's poses with the learned potential PET-MAD (107 atoms): 1,374 s on 16 vCPUs (AMD EPYC).", "a search for a step's saddles with the learned potential PET-MAD (107 atoms): 1,403 s on 16 vCPUs (Intel Xeon).", "rev-vdW-DF2 search for a saddle and its ends in our DFT code, with the learned potential PET-MAD choosing the steps, 2 runs (107 atoms): 636 to 1,583 s each on 16 vCPUs (Intel Xeon).", "rev-vdW-DF2 relaxation of a slab in our DFT code (90 atoms): 31 s on 16 vCPUs (AMD EPYC).", "rev-vdW-DF2 single point on a slab in our DFT code, with a search for lower electronic states, 3 runs (90 to 107 atoms): 22 to 591 s each on 16 vCPUs (AMD EPYC, Intel Xeon).", "r²SCAN+rVV10 single point on a slab in our DFT code, with a search for lower electronic states, 2 runs (90 to 107 atoms): 209 to 296 s each on 16 vCPUs (AMD EPYC, Intel Xeon).", "optB88-vdW single point on a slab in our DFT code, with a search for lower electronic states, 2 runs (90 to 107 atoms): 77 to 123 s each on 16 vCPUs (Intel Xeon).", "RPBE single point on a slab in our DFT code, with a search for lower electronic states, 2 runs (90 to 107 atoms): 77 to 205 s each on 16 vCPUs (Intel Xeon).", "searches for saddles and their ends with a learned potential, and not DFT (107 atoms): 9 s on one shared H100.", "rev-vdW-DF2 force constants of an adsorbate by finite differences in our DFT code, 3 runs (107 atoms): 545 to 1,903 s each on 16 vCPUs (AMD EPYC, Intel Xeon)."]}